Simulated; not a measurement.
{"formula": "CaSe2", "space_group": "Pa-3", "property": "relaxed structure and formation energy", "method": {"name": "r²SCAN+rVV10", "program": "dft"}, "notes": ["A learned potential took the relaxation's first steps, and DFT finished it. No distortion of lower symmetry was looked for, except any that an order of spins or orbitals brings, so the crystal may be unstable against one.", "The hull is built from a list of measured and predicted phases of these elements, in the same method. Most of those were relaxed by a learned potential and then loosely by DFT, which in a few left the potential's cell as it was.", "The formation energy is relative to fcc Ca and trigonal Se.", "The gap in r²SCAN+rVV10 is typically 20 to 30% too narrow, by our tests."], "structure": {"cell": {"a": 6.942}, "sites": [["Ca", "4a", 0, 0, 0], ["Se", "8c", 0.4008, 0.4008, 0.4008]], "relaxed_in": "r²SCAN+rVV10", "before_relaxation": {"source": "a guess, made by putting other elements into another crystal's structure, and relaxing or resizing it with learned potentials", "space_group": "Pa-3", "cell": {"a": 6.986}, "sites": [["Ca", "4a", 0, 0, 0], ["Se", "8c", 0.4014, 0.4014, 0.4014]]}}, "values": {"formation_energy_eV_per_atom": -1.46, "energy_above_hull_meV_per_atom": 98, "cohesive_energy_eV_per_atom": 4.0, "band_gap_eV": 2.37, "gap_is_direct": false, "least_direct_gap_eV": 2.42, "density_g_per_cm3": 3.93, "volume_Å3_per_atom": 27.88, "magnetic_order": "none", "dimensions_of_bonding": 3, "is_polar": false, "nearest_neighbours_Å": {"Se–Se": 2.38, "Ca–Se": 2.95}, "neighbours": {"Ca": "6 Se at 2.95 Å [CaSe₆ octahedron, angles 87 to 93°]", "Se": "1 Se at 2.38 Å and 3 Ca at 2.95 Å"}, "lowest_mixture_of_other_formulas": [{"formula": "CaSe", "space_group": "Fm-3m", "share_of_atoms": 0.667, "formation_energy_eV_per_atom": -2.337, "structure_is_from": "the Materials Project"}, {"formula": "Se", "share_of_atoms": 0.333}], "energy_above_that_mixture_meV_per_atom": 98}, "notes_on_the_results": {"notes": ["Through its 6 Se, Ca shares corners with 12 Ca (Ca–Se–Ca 113°).", "Another structure of this formula, one built by analogy with a form of BaSe₂, in space group C2/c, is level with the crystal, and its volume is about 9% smaller.", "The relaxed crystal is itself among the listed phases, one built by analogy with a form of MgSe₂.", "No moments survive from a start with parallel spins.", "The band gap is indirect, from a point near k = (0.37, 0.37, 0.03) to a point near k = (0.26, 0.26, 0.26). At their nearest, the two edges' k-points lie 0.25 Å⁻¹ apart. The least direct gap lies at a point near k = (0.37, 0.37, 0.03). Here k is in the reciprocal axes of the conventional cell."], "on_the_method": {"known_error": "On compounds with a large volume per atom in our tests, it missed measured formation enthalpies by 0.06 eV per atom and volumes by 1.7% on average. Its competing phases and elements may have used any of our builds. Put on one zero, their energies agreed within 0.13 meV per atom in nine of ten, but about one magnetic run in fifty ended in another state."}}, "run_times": {"relaxation_and_ground_state": ["The learned potential PET-MAD, first guess at the structure, which DFT may not use (12 atoms): 12 s on 4 vCPUs (AMD EPYC).", "r²SCAN+rVV10 single point, 2 runs (12 atoms): 14 s (108 k-points) and 19 s (32 k-points, spin-polarised) on 4 vCPUs (Intel Xeon).", "r²SCAN+rVV10 relaxation (12 atoms, 32 k-points, 5 steps): 8 s on 4 vCPUs (AMD EPYC).", "r²SCAN+rVV10 single point with band energies, 3 runs (12 atoms, 32 k-points): from 10 s (bands at 34 k-points) to 19 s (bands at 18 k-points) on 4 vCPUs, summing to 42 s.", "Together these used 6.3 vCPU-minutes."]}}